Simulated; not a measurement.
{"molecule": "IrCp(C2Me2)", "what": "How (2-butyne)(cyclopentadienyl)iridium ionises, takes up an electron and breaks into ions, in the gas", "formula": "C9H11Ir", "ligands": {"Cp": "cyclopentadienyl", "C2Me2": "2-butyne"}, "about": "Each species is calculated as one molecule in vacuum, in its lowest form found. Molecules are chosen to fill series, and some have never been made.", "series": ["The ions of MCp(C2Me2), in the gas", "The ions of IrCpL (L neutral), in the gas", "Ions by the loss of Cp from MCp(C2Me2), in the gas", "Ions by the loss of Cp from IrCpL (L neutral), in the gas", "Ions by the loss of C2Me2 from MCp(C2Me2), in the gas", "Ions by the loss of L from IrCpL (L neutral), in the gas"], "method": {"program": "PySCF 2.15.1, with density fitting. Our own code converges most of its orbitals, by direct minimisation, moves the atoms, and does some of its sums in a faster order.", "structures": "Relaxed in ωB97X-D3(BJ) and def2-TZVP (def2-SVP on C and H past 12 atoms), with core potentials beyond Kr, and with diffuse s and p functions for an anion. Differences of its forces gave the harmonic vibrations. Hirshfeld's charges and spins rest on spherical, spin-restricted Hartree–Fock atoms in their ground configurations, with fractional fillings.", "search": "A neutral's shapes, conformers and spins were searched with the learned potential OrbMol-v2, and then with DFT. Each ion was relaxed in its likely spins, first in def2-SVP, from the neutral's structure, from forms that the potential proposed and, with up to 8 atoms, from stretched and bent ones. It's the lowest form that any start reached, even if its bonds changed. Other isomers weren't searched for, and may lie lower.", "energies": "Differences of single points on those structures, with all electrons and scalar relativity (X2C), in x2c-TZVPPall with diffuse s, p and d functions (on H, x2c-TZVPall with a diffuse s). Each electronic state is the lowest found in ωB97X-D3(BJ), and the other methods start from it. Open shells are unrestricted, and so is a singlet where that was found to lower it. The main method is ωB97M-V, whose VV10 term is added after convergence, and B2GP-PLYP is a double hybrid. Each species has the spin that is lowest in ωB97M-V, unless all three other functionals put another lower. PBE0, and r²SCAN more so, tend to spread a hole or an extra electron too widely, which makes such ions too stable. An anion counts only if it holds its electron, in ωB97M-V and at its own structure, since the energy of one that doesn't depends on the basis.", "shared_terms": "Every method's value includes the same spin–orbit shift, from two-component X2C with Boettger's screening, in a split-valence basis, with 30% exact and 70% non-collinear Slater exchange, whose spin part is scaled where a transition metal's spin would otherwise change. In tests that scaling itself lowered a state by up to 0.14 eV (2% of an ionisation energy), and which states had it isn't recorded. The shift can also miss much of a degenerate level's lowering, which matters most in small radicals of heavy metals. Adiabatic values and thresholds are for 0 K, with the same unscaled zero-point energies. Vertical ones have none. An affinity is positive where the anion lies below the neutral.", "neutrals_whose_search_was_refined_in_PBE0-D3(BJ)_in_dft": ["IrCp(C2Me2)", "Cp", "IrCp", "MeC≡CMe"]}, "checks_against_measurements": ["On 24 measured vertical ionisation energies of transition metals' compounds (d⁰ and d¹⁰ halides and oxides, metallocenes and two carbonyls), ωB97M-V is off by a mean of 0.22 eV (2.3%), which passes the limit of 5% that was set beforehand, as do its trends. It had no case like this one, so this counts as unchecked.", "On 23 measured adiabatic ionisation energies of transition metals' compounds (small oxides, carbonyls, Cp compounds and three monofluorides), ωB97M-V is off by a mean of 0.22 eV (2.9%), which passes the limit of 5% that was set beforehand, as do its trends. It had no case like this one, so this counts as unchecked.", "On 36 measured adiabatic electron affinities of transition metals' compounds (mostly oxides and carbonyls, with only two halides), ωB97M-V is off by a mean of 0.20 eV (9.8%), which passes the limit of 12% that was set beforehand, as do its trends. It had no case like this one, so this counts as unchecked.", "On 14 measured vertical detachment energies (two thirds of them of metal halides' closed-shell anions), ωB97M-V is off by a mean of 0.13 eV (2.7%), but that is too few to judge. It gave no value for 1 more. Its mean signed error is -2.0%, and its largest is 0.22 eV. Its differences between related molecules are 17% off, and 5 of the 5 that are clearly not zero have the right sign. The other methods' mean errors are PBE0-D3(BJ) 11.1% on 14, r²SCAN-D4 15.0% on 14, B2GP-PLYP-D3(BJ) 5.4% on 14, CCSD(T) 1.2% on 14.", "On 16 measured thresholds of dissociative ionisation (of halomethanes, three hydrides and three carbonyls), ωB97M-V is off by a mean of 0.25 eV (2.1%), which passes the limit of 3% that was set beforehand, as do its trends. It had no case like this one, so this counts as unchecked.", "Vertical affinities and the other thresholds have no check of their own."], "check_of_the_search": "120 of these molecules, of up to 25 atoms, were drawn at random and calculated again from other starts, with twice the search. Of 63 main-group ones, 59 kept their ionisation energies and adiabatic affinity within 0.05 eV (about 0.5% of an ionisation energy), and in 1 a value changed by over 0.2 eV or only one search found the ion. Of 57 with a transition metal, 54 kept their ionisation energies and adiabatic affinity within 0.05 eV (about 0.5% of an ionisation energy), and in none a value changed by over 0.2 eV or only one search found the ion.", "check_in_a_second_code": "Psi4 1.11 repeated ωB97M-V's single points for 56 small molecules drawn at random, from its own first guess and with no search for the electronic state. Of 99 adiabatic ionisation energies and affinities, 88 agree within 0.02 eV (about 0.2% of an ionisation energy, or 1% of an affinity), and 9 differ by over 0.1 eV. In 8 of those Psi4's total energies are the higher, as they would be if it stopped in a higher state. The median difference is 0.3 meV. ", "doubts": ["Some of these results are doubtful; see the notes after them."], "ionisation": {"vertical_ionisation_energy": {"eV": {"ωB97M-V": 7.54, "PBE0-D3(BJ)": 7.49, "r²SCAN-D4": 7.4, "B2GP-PLYP-D3(BJ)": 7.68}, "agreement": "They agree on its sign, and span 0.28 eV (4% of ωB97M-V's).", "of_which_eV": {"spin–orbit": -0.22}}, "adiabatic_ionisation_energy": {"eV": {"ωB97M-V": 7.18, "PBE0-D3(BJ)": 7.09, "r²SCAN-D4": 7.01, "B2GP-PLYP-D3(BJ)": 7.16}, "agreement": "They agree on its sign, and span 0.17 eV (2% of ωB97M-V's).", "of_which_eV": {"zero-point": 0.01, "spin–orbit": 0.0}}, "the_ion's_relaxation_from_the_neutral's_structure_in_ωB97M-V_eV": -0.6, "the_orbital_that_is_emptied_in_ωB97M-V": {"percent_on": {"Ir 5d": 84, "C 2p": 14}, "rms_radius_Å": 1.4, "without_that_electron_it_is_a": "doublet"}}, "attachment": {"adiabatic_electron_affinity": {"eV": {"ωB97M-V": 0.01, "PBE0-D3(BJ)": -0.06, "r²SCAN-D4": -0.01, "B2GP-PLYP-D3(BJ)": -0.06}, "agreement": "They leave its sign open, as one is within 0.05 eV of zero, and span 0.07 eV.", "of_which_eV": {"zero-point": 0.11, "spin–orbit": -0.03}}, "anion's_vertical_detachment_energy": {"eV": {"ωB97M-V": 0.23, "PBE0-D3(BJ)": 0.21, "r²SCAN-D4": 0.2, "B2GP-PLYP-D3(BJ)": 0.16}, "agreement": "They agree on its sign, and span 0.07 eV (30% of ωB97M-V's).", "of_which_eV": {"spin–orbit": -0.05}}, "the_extra_electron's_orbital_in_the_relaxed_anion_in_ωB97M-V": {"percent_on": {"Ir 5d": 55, "C 2p": 39}, "rms_radius_Å": 2.0, "without_that_electron_it_is_a": "singlet"}, "notes": ["At the neutral's structure, IrCp(C2Me2)⁻ isn't bound in these calculations, so no vertical affinity is given."]}, "breaking": {"a_threshold_is": "The least energy that an electron has to bring, for two parts at rest in their lowest forms. An ion can appear later than that, since no barrier or rate of breaking is calculated, and attachment happens only at the molecule's resonances, which aren't calculated either. A negative threshold means that the step gives out energy. To break a bond into neutrals or an ion pair, an electron usually has to excite the molecule first, which can take several eV more than the energy given. Only the breaks that are listed were calculated, and another, such as one within a ligand or the loss of H2 or HX, may need less.", "breaks": [{"parts": [{"species": "Ir(C2Me2)", "name": "(2-butyne)iridium", "spins": {"Ir(C2Me2)": "doublet", "Ir(C2Me2)⁺": "singlet", "Ir(C2Me2)⁻": "triplet"}, "in_ωB97M-V_eV": {"adiabatic ionisation energy": 6.88, "adiabatic electron affinity": 0.6}}, {"species": "Cp", "name": "cyclopentadienyl radical", "spins": {"Cp": "doublet", "Cp⁺": "triplet", "Cp⁻": "singlet"}, "in_ωB97M-V_eV": {"adiabatic ionisation energy": 8.32, "adiabatic electron affinity": 1.78}}], "thresholds": [{"bond dissociation energy at 0 K": "IrCp(C2Me2) → Ir(C2Me2) + Cp", "eV": {"ωB97M-V": 4.93, "PBE0-D3(BJ)": 4.86, "r²SCAN-D4": 4.71, "B2GP-PLYP-D3(BJ)": 5.07}, "agreement": "They agree on its sign, and span 0.36 eV (7% of ωB97M-V's).", "of_which_eV": {"zero-point": -0.2, "spin–orbit": -0.01}}, {"dissociative ionisation": "e⁻ + IrCp(C2Me2) → Ir(C2Me2)⁺ + Cp + 2 e⁻", "eV": {"ωB97M-V": 11.81, "PBE0-D3(BJ)": 11.74, "r²SCAN-D4": 11.58, "B2GP-PLYP-D3(BJ)": 11.82}, "agreement": "They agree on its sign, and span 0.24 eV (2% of ωB97M-V's).", "of_which_eV": {"zero-point": -0.21, "spin–orbit": -0.1}, "dissociation_energy_of_IrCp(C2Me2)⁺_into_these_in_ωB97M-V_eV": 4.63}, {"dissociative ionisation": "e⁻ + IrCp(C2Me2) → Ir(C2Me2) + Cp⁺ + 2 e⁻", "eV": {"ωB97M-V": 13.25, "PBE0-D3(BJ)": 13.11, "r²SCAN-D4": 12.91, "B2GP-PLYP-D3(BJ)": 13.25}, "agreement": "They agree on its sign, and span 0.34 eV (3% of ωB97M-V's).", "of_which_eV": {"zero-point": -0.12, "spin–orbit": -0.01}, "dissociation_energy_of_IrCp(C2Me2)⁺_into_these_in_ωB97M-V_eV": 6.07}, {"dissociative attachment": "e⁻ + IrCp(C2Me2) → Ir(C2Me2)⁻ + Cp", "eV": {"ωB97M-V": 4.33, "PBE0-D3(BJ)": 4.21, "r²SCAN-D4": 4.04, "B2GP-PLYP-D3(BJ)": 4.46}, "agreement": "They agree on its sign, and span 0.42 eV (10% of ωB97M-V's).", "of_which_eV": {"zero-point": -0.23, "spin–orbit": -0.1}, "dissociation_energy_of_IrCp(C2Me2)⁻_into_these_in_ωB97M-V_eV": 4.34}, {"dissociative attachment": "e⁻ + IrCp(C2Me2) → Ir(C2Me2) + Cp⁻", "eV": {"ωB97M-V": 3.15, "PBE0-D3(BJ)": 3.13, "r²SCAN-D4": 3.02, "B2GP-PLYP-D3(BJ)": 3.23}, "agreement": "They agree on its sign, and span 0.21 eV (7% of ωB97M-V's).", "of_which_eV": {"zero-point": -0.2, "spin–orbit": -0.01}, "dissociation_energy_of_IrCp(C2Me2)⁻_into_these_in_ωB97M-V_eV": 3.16}, {"ion pair": "e⁻ + IrCp(C2Me2) → Ir(C2Me2)⁺ + Cp⁻ + e⁻", "eV": {"ωB97M-V": 10.03, "PBE0-D3(BJ)": 10.01, "r²SCAN-D4": 9.89, "B2GP-PLYP-D3(BJ)": 9.99}, "agreement": "They agree on its sign, and span 0.14 eV (1% of ωB97M-V's).", "of_which_eV": {"zero-point": -0.21, "spin–orbit": -0.1}}]}, {"parts": [{"species": "IrCp", "name": "(cyclopentadienyl)iridium", "spins": {"IrCp": "triplet", "IrCp⁺": "doublet", "IrCp⁻": "quartet"}, "in_ωB97M-V_eV": {"adiabatic ionisation energy": 6.4, "adiabatic electron affinity": 1.08}}, {"species": "MeC≡CMe", "name": "2-butyne", "spins": {"MeC≡CMe": "singlet", "MeC≡CMe⁺": "doublet"}, "in_ωB97M-V_eV": {"adiabatic ionisation energy": 9.22}, "notes": ["No form of MeC≡CMe⁻ was found that holds its electron and lies less than 1 eV above MeC≡CMe, in ωB97X-D3(BJ) and without zero-point energy."]}], "thresholds": [{"bond dissociation energy at 0 K": "IrCp(C2Me2) → IrCp + MeC≡CMe", "eV": {"ωB97M-V": 4.22, "PBE0-D3(BJ)": 4.46, "r²SCAN-D4": 4.47, "B2GP-PLYP-D3(BJ)": 4.63}, "agreement": "They agree on its sign, and span 0.41 eV (10% of ωB97M-V's).", "of_which_eV": {"zero-point": -0.11, "spin–orbit": -0.08}}, {"dissociative ionisation": "e⁻ + IrCp(C2Me2) → IrCp⁺ + MeC≡CMe + 2 e⁻", "eV": {"ωB97M-V": 10.62, "PBE0-D3(BJ)": 10.9, "r²SCAN-D4": 11.07, "B2GP-PLYP-D3(BJ)": 10.98}, "agreement": "They agree on its sign, and span 0.45 eV (4% of ωB97M-V's).", "of_which_eV": {"zero-point": -0.1, "spin–orbit": -0.07}, "dissociation_energy_of_IrCp(C2Me2)⁺_into_these_in_ωB97M-V_eV": 3.44}, {"dissociative ionisation": "e⁻ + IrCp(C2Me2) → IrCp + MeC≡CMe⁺ + 2 e⁻", "eV": {"ωB97M-V": 13.45, "PBE0-D3(BJ)": 13.57, "r²SCAN-D4": 13.45, "B2GP-PLYP-D3(BJ)": 13.98}, "agreement": "They agree on its sign, and span 0.53 eV (4% of ωB97M-V's).", "of_which_eV": {"zero-point": -0.22, "spin–orbit": -0.08}, "dissociation_energy_of_IrCp(C2Me2)⁺_into_these_in_ωB97M-V_eV": 6.27}, {"dissociative attachment": "e⁻ + IrCp(C2Me2) → IrCp⁻ + MeC≡CMe", "eV": {"ωB97M-V": 3.14, "PBE0-D3(BJ)": 3.35, "r²SCAN-D4": 3.27, "B2GP-PLYP-D3(BJ)": 3.49}, "agreement": "They agree on its sign, and span 0.35 eV (11% of ωB97M-V's).", "of_which_eV": {"zero-point": -0.13, "spin–orbit": 0.0}, "dissociation_energy_of_IrCp(C2Me2)⁻_into_these_in_ωB97M-V_eV": 3.16}, {"ion pair": "e⁻ + IrCp(C2Me2) → IrCp⁻ + MeC≡CMe⁺ + e⁻", "eV": {"ωB97M-V": 12.37, "PBE0-D3(BJ)": 12.47, "r²SCAN-D4": 12.25, "B2GP-PLYP-D3(BJ)": 12.85}, "agreement": "They agree on its sign, and span 0.60 eV (5% of ωB97M-V's).", "of_which_eV": {"zero-point": -0.24, "spin–orbit": 0.0}}]}], "notes": ["In ωB97M-V the lowest dissociative ionisation here is e⁻ + IrCp(C2Me2) → IrCp⁺ + MeC≡CMe + 2 e⁻, at 10.62 eV. It's the lowest in the other methods too.", "In ωB97M-V the lowest dissociative attachment here is e⁻ + IrCp(C2Me2) → IrCp⁻ + MeC≡CMe, at 3.14 eV. Another is lower in PBE0-D3(BJ), r²SCAN-D4 and B2GP-PLYP-D3(BJ)."]}, "structures": [{"species": "IrCp(C2Me2)", "spin": "singlet", "in_ωB97X-D3(BJ)": {"parts": [{"part": "Ir", "count": 1, "Hirshfeld_charge_e": 0.07}, {"part": "Cp", "count": 1, "distances_Å": {"Ir–C": [2.172, 2.181, 2.234, 2.236, 2.239]}, "Hirshfeld_charge_e": 0.0}, {"part": "C2Me2", "count": 1, "distances_Å": {"Ir–C": [1.928, 1.931]}, "Hirshfeld_charge_e": -0.07}], "angles_degrees": {"C2Me2–Ir–Cp": [180]}, "zero_point_energy_eV": 4.684, "atoms_Å": "Ir 0.000 0.000 0.000; C -1.544 1.039 -1.244; C -1.740 -0.393 -1.239; C -0.629 -1.015 -1.890; C 0.315 0.019 -2.158; C -0.274 1.292 -1.802; H -2.237 1.778 -0.846; H -2.625 -0.905 -0.862; H -0.501 -2.079 -2.082; H 1.296 -0.114 -2.612; H 0.201 2.265 -1.918; C 0.832 1.501 2.820; C 0.639 0.475 1.759; C 0.871 -0.824 1.509; C 1.461 -2.037 2.137; H 1.446 2.329 2.433; H -0.139 1.933 3.106; H 1.318 1.092 3.721; H 0.712 -2.843 2.176; H 1.833 -1.848 3.157; H 2.294 -2.409 1.520"}}, {"species": "IrCp(C2Me2)⁺", "spin": "doublet", "⟨S²⟩_in_ωB97M-V": 0.75, "spins_relaxed": ["doublet", "quartet"], "starts_relaxed": {"by the learned potential": 30, "by DFT": 4}, "in_ωB97X-D3(BJ)": {"parts": [{"part": "Ir", "count": 1, "Hirshfeld_charge_e": 0.28, "Hirshfeld_spin": 0.61}, {"part": "Cp", "count": 1, "distances_Å": {"Ir–C": [2.181, 2.182, 2.203, 2.204, 2.254]}, "Hirshfeld_charge_e": 0.43, "Hirshfeld_spin": 0.24}, {"part": "C2Me2", "count": 1, "distances_Å": {"Ir–C": [1.961, 1.97]}, "Hirshfeld_charge_e": 0.29, "Hirshfeld_spin": 0.15}], "angles_degrees": {"C2Me2–Ir–Cp": [157]}, "zero_point_energy_eV": 4.697, "atoms_Å": "Ir 0.000 0.000 0.000; C -1.270 -1.334 -1.209; C -0.169 -0.839 -2.006; C -0.326 0.570 -2.156; C -1.422 0.972 -1.339; C -2.043 -0.217 -0.797; H -1.446 -2.378 -0.950; H 0.610 -1.452 -2.461; H 0.349 1.236 -2.696; H -1.775 1.993 -1.192; H -2.927 -0.237 -0.161; C -0.764 -1.564 2.751; C 0.008 -0.684 1.848; C 1.039 0.100 1.660; C 2.265 0.755 2.185; H -1.696 -1.920 2.295; H -0.143 -2.434 3.019; H -0.996 -1.023 3.681; H 2.975 -0.021 2.512; H 1.999 1.369 3.059; H 2.752 1.391 1.435"}}, {"species": "IrCp(C2Me2)⁻", "spin": "doublet", "⟨S²⟩_in_ωB97M-V": 0.75, "starts_relaxed": {"by the learned potential": 26, "by DFT": 2}, "in_ωB97X-D3(BJ)": {"parts": [{"part": "Ir", "count": 1, "Hirshfeld_charge_e": -0.04, "Hirshfeld_spin": 0.68}, {"part": "Cp", "count": 1, "distances_Å": {"Ir–C": [2.296, 2.312, 2.313, 2.315, 2.317]}, "Hirshfeld_charge_e": -0.5, "Hirshfeld_spin": 0.16}, {"part": "C2Me2", "count": 1, "distances_Å": {"Ir–C": [1.987, 1.989]}, "Hirshfeld_charge_e": -0.46, "Hirshfeld_spin": 0.15}], "angles_degrees": {"C2Me2–Ir–Cp": [180]}, "zero_point_energy_eV": 4.572, "atoms_Å": "Ir 0.000 0.000 0.000; C -1.588 1.020 -1.335; C -1.808 -0.392 -1.388; C -0.645 -0.999 -1.964; C 0.276 0.045 -2.300; C -0.301 1.289 -1.899; H -2.287 1.764 -0.951; H -2.701 -0.914 -1.043; H -0.509 -2.062 -2.162; H 1.252 -0.087 -2.769; H 0.153 2.274 -2.019; C 0.862 1.474 2.892; C 0.665 0.456 1.818; C 0.895 -0.823 1.572; C 1.490 -2.031 2.215; H 1.474 2.317 2.524; H -0.106 1.904 3.206; H 1.359 1.058 3.791; H 0.745 -2.843 2.290; H 1.877 -1.827 3.234; H 2.324 -2.428 1.608"}}], "notes_on_the_results": {"doubts": ["The triplet of Ir(C2Me2)⁺ lies too close to its singlet to be sure of its spin.", "The methods disagree on the spin of Ir(C2Me2)⁻: the singlet is lower in r²SCAN-D4 and B2GP-PLYP-D3(BJ), by up to 0.06 eV. The relaxed Ir(C2Me2)⁻ is taken as the triplet in every method."]}, "run_times": ["ωB97X-D3(BJ) relaxations of a neutral species, with its vibrations, and its single points in four functionals and with spin–orbit coupling, and its ions at that structure, its Hartree–Fock orbitals and its dipole in small fields, in PySCF (21 atoms): 822 s on 16 vCPUs (AMD EPYC).", "search over the ions' shapes, conformers and spins, with the learned potential OrbMol-v2, 5 runs (10 to 21 atoms): 28 to 129 s each on 4 vCPUs (AMD EPYC).", "ωB97X-D3(BJ) relaxations of a cation, with its vibrations, and its single points in four functionals and with spin–orbit coupling, in PySCF (21 atoms): 1,686 s on 16 vCPUs (AMD EPYC).", "ωB97X-D3(BJ) relaxations of an anion, with its vibrations, and its single points in four functionals and with spin–orbit coupling, in PySCF (21 atoms): 1,251 s on 16 vCPUs (Intel Xeon).", "search over shapes, conformers and spins, with the learned potential OrbMol-v2 (11 atoms): 37 s on 4 vCPUs (AMD EPYC).", "ωB97X-D3(BJ) relaxations of a neutral species, with its vibrations, and its single points in four functionals and with spin–orbit coupling, and its ions at that structure, its Hartree–Fock orbitals and its dipole in small fields, in PySCF, 2 runs (11 atoms): 1,180 to 1,460 s each on 8 vCPUs (AMD EPYC, Intel Xeon).", "ωB97X-D3(BJ) relaxations of a cation, with its vibrations, and its single points in four functionals and with spin–orbit coupling, in PySCF, 2 runs (11 atoms): 755 to 1,008 s each on 8 vCPUs (AMD EPYC).", "ωB97X-D3(BJ) relaxations of an anion, with its vibrations, and its single points in four functionals and with spin–orbit coupling, in PySCF, 2 runs (11 atoms): 1,216 to 1,280 s each on 8 vCPUs (AMD EPYC, Intel Xeon).", "ωB97X-D3(BJ) relaxations of a neutral species, with its vibrations, and its single points in four functionals and with spin–orbit coupling, and its ions at that structure, its Hartree–Fock orbitals and its dipole in small fields, in PySCF, 2 runs (10 atoms): 196 to 519 s each on 4 vCPUs (AMD EPYC).", "ωB97X-D3(BJ) relaxations of a cation, with its vibrations, and its single points in four functionals and with spin–orbit coupling, in PySCF, 2 runs (10 atoms): 349 to 537 s each on 4 vCPUs (AMD EPYC).", "ωB97X-D3(BJ) relaxations of an anion, with its vibrations, and its single points in four functionals and with spin–orbit coupling, in PySCF (10 atoms): 441 s on 4 vCPUs (AMD EPYC).", "ωB97X-D3(BJ) relaxations of an anion, in PySCF (10 atoms): 78 s on 4 vCPUs (AMD EPYC)."]}